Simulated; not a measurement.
{"formula": "Y2O3", "space_group": "Ia-3", "property": "sound speeds, the Debye temperature, and rough estimates of the thermal conductivity", "method": {"name": "Christoffel's equation for sound, starting from the crystal as relaxed in RPBE", "program": "dft", "run_in": "RPBE", "by_quantity": ["Debye temperature, longitudinal speed of sound, transverse speed of sound: RPBE, from the elastic constants"], "in_general": "The elastic constants, from strained cells in the ground state's own method, give the speeds and the Debye temperature. Cahill's model gives the conductivity of a glass, and Slack's formula a rough one for the crystal, with no scattering calculated and the anharmonicity guessed from Poisson's ratio. In our test on 51 measured crystals, with r²SCAN's elastic constants, Slack's was typically off by a factor of 2.6, either way. The ground state's own program gives the stresses. Our own scripts fit the elastic constants to them, and apply the published formulas."}, "structure": {"cell": {"a": 10.744}, "sites": [["Y", "8a", 0, 0, 0], ["Y", "24d", 0.2829, 0, 0.25], ["O", "48e", 0.0982, 0.1408, 0.63]], "relaxed_in": "RPBE", "starting_structure": "a measured one from the Crystallography Open Database"}, "values": {"longitudinal_sound_speed_of_a_polycrystal_in_km/s": 6.58, "shear_sound_speed_of_a_polycrystal_in_km/s": 3.54, "Debye_mean_of_the_sound_speeds_in_km/s": 3.95, "highest_sound_speed_in_any_direction_in_km/s": 6.7, "lowest_sound_speed_in_any_direction_in_km/s": 3.3, "acoustic_impedance_of_a_polycrystal_in_MRayl": 31.8, "Debye_temperature_from_the_elastic_constants_in_K": 472, "least_lattice_thermal_conductivity_at_300_K_by_Cahill's_model_in_W/(m_K)": 1.04, "lattice_thermal_conductivity_at_300_K_by_Slack's_formula_in_W/(m_K)": 3.4}, "notes_on_the_results": {"notes": ["Sound, from the elastic constants by the DFT code's RPBE: in a polycrystal 6.58 km/s lengthwise and 3.54 in shear, from a bulk modulus of 128 GPa, a shear modulus of 60.7 GPa and a density of 4.84 g/cm³. Its acoustic impedance is 31.8 MRayl.", "The three waves' speeds in km/s are 6.41, 3.71 and 3.71 along a. Over all directions they range from 3.30 to 6.70.", "Debye temperature: 472 K, from a mean speed of 3.95 km/s, which is over the single crystal's directions and weights the slowest waves most.", "Cahill's model gives 1.04 W/(m K) at 300 K for the conductivity that its lattice would have as a glass, which is roughly the least that it could have.", "Slack's formula gives 3.4 W/(m K) at 300 K, for 40 atoms in the primitive cell and a Grüneisen parameter of 1.75, which is only guessed from Poisson's ratio, 0.30. No scattering of phonons was calculated."]}, "run_times": {"this_calculation": ["RPBE relaxation in a fixed cell for the elastic constants, 3 runs (40 atoms, 32 k-points): from 5 s (1 step) to 75 s (5 steps) on 16 vCPUs, summing to 1.9 min."]}}